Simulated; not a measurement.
{"formula": "Mg4Rh7P6", "space_group": "Im-3m", "property": "orbital make-up of the electronic states", "method": {"name": "r²SCAN, with Löwdin's projections of the states", "program": "our DFT code", "known_error": "In our tests on 61 crystals, our DFT code and VASP agreed within 0.05 eV on a centre and 1 point on a share nine times in ten, but another choice of orbitals often changes a share by 10 to 60% of itself, and typically moves a centre by 0.1 eV, or by 0.3 for an early metal's d and 0.7 for a metal's p."}, "notes": ["Our DFT code projects the states on free atoms' orbitals, made orthogonal by Löwdin's method, and our own script averages over energy, so counts and shares are approximate.", "A shell's centre is the mean energy of the middle 80% of its filled states, over all its element's atoms, and its marks are the means around their 10% and 90% points. Its count includes its share of the bonds, so a formally empty shell has one too.", "Energies are from the Fermi level, and states are counted down to −12 eV, or −17 for P 3p. A shell may have gaps between its marks, so its centre is a mean and needn't be a level. Weight in a distant band can pull a mark far out, and the centre too.", "Densities of states are of both spins, and are converged to about 5%, except beside narrow peaks and in dips. Those at the Fermi level are averaged over about 0.1 eV, so beside a steep edge they take in its tail.", "The rest of the states lies in shells that aren't named, such as most elements' outer s, or in no orbital, as between the atoms. Most metals' empty p shells aren't projected on, so their neighbours' counts and shares take in part of that weight."], "structure": {"cell": {"a": 7.849}, "sites": [["Mg", "8c", 0.25, 0.25, 0.25], ["Rh", "2a", 0, 0, 0], ["Rh", "12d", 0.25, 0, 0.5], ["P", "12e", 0.3198, 0, 0]], "relaxed_in": "r²SCAN", "starting_structure": "a measured one from the Crystallography Open Database"}, "values": {"filled_shells": {"Rh 4d": {"electrons_per_atom": 8.4, "centre_eV": -3.38, "lower_mark_eV": -6.1, "upper_mark_eV": -1.4}, "P 3p": {"electrons_per_atom": 3.8, "centre_eV": -4.88, "lower_mark_eV": -7.2, "upper_mark_eV": -1.6}}, "states_at_the_fermi_level_per_eV_per_atom": 0.26, "mean_states_per_eV_per_atom_in_ranges_from_the_fermi_level": {"−1.5 to 0 eV": 0.35, "−0.3 to 0 eV": 0.27, "0 to 0.3 eV": 0.27, "0 to 1.5 eV": 0.35}, "shares_at_the_fermi_level_percent": {"Rh 4d": 53, "P 3p": 27, "the rest": 20}, "states_at_the_fermi_level_per_eV_per_atom_of_its_element": {"Rh 4d": 0.34, "P 3p": 0.2}}, "ground_state": {"method": "r²SCAN", "program": "our DFT code", "energy_above_hull_meV_per_atom": 0, "magnetic_order": "none"}, "notes_on_the_results": {"notes": ["Within 1.5 eV of the Fermi level the density of states, per eV and atom and averaged over about 0.1 eV, is highest (1.59) at the lower end of that range. Within 1.5 eV of the Fermi level it is lowest (0.17) at −0.70 eV."]}, "run_times": {"this_property": ["Our DFT code, r²SCAN single point with density of states (17 atoms, 7×7×7 k-mesh, 12×12×12 k-mesh for the density of states): 16 s on 16 vCPUs (AMD EPYC)."]}}